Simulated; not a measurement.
{"material": "amorphous SiO₂/largely crystalline HfO₂ with an oxide layer of Ti", "family": "dipole layers between amorphous silica and largely crystalline hafnia", "design": {"dopant": "Ti", "codopant": null, "share": 50}, "added_cations_1e14_per_cm2": {"Ti": 7.26}, "method": "Learned potentials made this structure. NEP89 quenched the two films, and PET-MAD relaxed them, and then, with every mass set to 25 u, melted the middle of the stack at 5000 K, held it at 3200 K for 4.5 ps, cooled it to 1400 K in 9 ps and then to 100 K, and relaxed it. r²SCAN at 500 eV (PAW, Γ point, dipole correction) then relaxed it for up to 12 steps, towards 0.12 eV/Å. Atoms tagged 0 stayed where the potentials put them, and those tagged 2 moved as one body. The undoped stacks' and crystalline oxides' values were calculated beforehand in the DFT code, with the same PAW files. A threshold shift is the vacuum step of a blank, which is the same stack with a layer of HfO₂, less this stack's.", "check_against_measurements": "This method missed its check: for six elements, differences between mean shifts were 0.32 V off, where 0.25 was allowed and predicting no change gives 0.44. That supports a large change's direction, and not its size. The other quantities are unchecked. Measured with Ti alone, in other stacks: about +0.25 V for 1 nm of its oxide (Maeng et al., Applied Physics Letters 96, 082905, 2010).", "limits": "There is no silicon channel, gate metal or fixed charge, and the layer was put at the interface by hand. The potentials have no explicit long-range electrostatics. PET-MAD's energies favour large dipoles more than r²SCAN's do, so it probably exaggerates differences between layers. The slab's free faces can set its gap. The melt's height is fixed by an assumed volume for each oxide, which the added thickness mostly repeats.", "note": "This is one small glass. Its step scatters from glass to glass by 0.6 to 1.2 V, depending on the layer, so only the mean of many is a prediction. A state's shares are as the DFT code divides it among the atoms, and another division would give other shares.", "zero_of_the_shifts": "The blank only adds HfO₂ to HfO₂, which should shift nothing, yet its vacuum step lies 0.26 ± 0.05 V from that of the stack with no layer, for an unknown cause. So the zero of these shifts is unsure by about that much, and those from the blank were mostly more negative than the measured ones. This layer's mean shift is negative from the blank and positive from the stack with no layer, so the calculation doesn't show which way it moves a threshold.", "threshold_shift_of_all_cells_V": {"mean": -0.029, "standard_error": 0.062, "cells": 127, "mean_from_the_stack_with_no_layer": 0.234}, "r2SCAN": {"vacuum_step_hafnia_less_silica_eV": -0.444, "slab_gap_eV": 2.604, "highest_filled_state_shares": {"Si": 0.0, "O": 0.96, "Hf": 0.04, "Ti": 0.0}, "lowest_empty_state_shares": {"Si": 0.0, "O": 0.19, "Hf": 0.02, "Ti": 0.79}, "threshold_shift_V": -1.578, "largest_force_left_eV_per_angstrom": 0.116, "dopants": {"Ti": {"effective_coordination_number": 4.45, "oxygen_bond_angstrom": 1.869, "share_of_its_oxygens_on_Si": 0.23, "share_of_its_oxygens_on_Hf": 0.63}}, "Si_O_Si_bridges": 43, "oxygens_on_one_Si": 10, "O_O_bonds": 0}, "structure_from_the_learned_potentials": {"cell_angstrom": [10.5, 10.5, 29.0], "elements": "Si O Si O Si O Si Si O O O Si O Si O O O Si O O O O Si O Si O O O O Si O O O O O O Si Si Si Si Si O O O O O Si O O O O O O O O O Si O O O Si Si O O O Si O Si O O Si Si O O Hf Hf O O Hf O Hf O O O O Hf Hf O Hf O Hf O O Hf O O O O O Hf O Hf O O O O Hf O O O O Hf O O Hf O O Hf Hf O O Hf O Hf Hf O Hf O O O Hf O O O Hf O O O O O O Hf Hf O O O Ti Ti O O O O Ti Ti O Ti Ti O Ti O Ti O O O O O O O", "tags": "010100001111110111111101100110010010111010000111100000100001010011010010121221122121122112221112211121211111221211112211122212121221221222121222111111111111111111111111", "positions_angstrom": [[3.743, 9.258, 7.295], [4.472, 3.913, 11.06], [0.996, 9.025, 6.454], [2.32, 3.147, 9.728], [5.669, 6.847, 7.461], [3.729, 0.395, 7.509], [1.188, 6.043, 6.134], [9.689, 3.949, 5.903], [10.134, 8.97, 12.304], [3.257, 9.506, 12.115], [8.656, 4.068, 12.552], [8.759, 1.248, 9.365], [1.15, 7.826, 10.391], [1.333, 3.918, 10.761], [6.398, 7.084, 8.886], [9.956, 6.33, 11.904], [7.715, 6.747, 13.043], [8.487, 5.618, 12.119], [0.168, 4.626, 9.941], [9.38, 0.067, 10.35], [2.182, 4.996, 11.581], [0.464, 3.009, 11.782], [3.985, 4.706, 6.256], [9.186, 1.242, 12.579], [3.092, 1.235, 19.125], [5.349, 4.508, 5.33], [6.988, 3.467, 7.163], [8.736, 2.536, 10.374], [3.677, 1.399, 10.987], [10.188, 5.199, 8.568], [9.614, 4.097, 7.53], [1.144, 0.558, 12.112], [8.946, 6.193, 8.853], [3.477, 3.138, 6.494], [3.45, 3.832, 13.572], [4.702, 2.614, 8.576], [3.66, 4.759, 12.26], [0.476, 7.598, 11.847], [3.886, 2.751, 10.051], [4.295, 1.884, 7.191], [9.37, 2.784, 11.864], [2.595, 9.152, 6.146], [4.532, 5.652, 7.506], [8.241, 4.316, 5.197], [0.747, 9.041, 8.064], [4.137, 6.24, 12.707], [7.198, 8.097, 12.166], [7.935, 8.015, 10.704], [1.59, 7.388, 13.003], [8.18, 1.117, 6.159], [0.695, 7.567, 5.787], [9.844, 1.242, 8.169], [0.072, 10.287, 5.965], [0.232, 5.026, 5.316], [1.902, 10.34, 9.928], [2.716, 5.594, 5.73], [6.854, 4.629, 6.012], [5.634, 1.477, 6.379], [7.288, 1.22, 8.57], [7.652, 8.516, 15.885], [9.772, 1.103, 6.517], [10.127, 0.046, 11.806], [5.046, 8.304, 6.958], [3.22, 8.6, 8.688], [7.534, 5.504, 10.806], [7.704, 6.71, 9.73], [6.85, 6.189, 6.522], [1.746, 8.882, 9.299], [0.929, 5.877, 7.745], [10.278, 2.436, 5.719], [2.573, 0.245, 11.34], [7.044, 1.832, 7.074], [9.614, 10.237, 14.928], [3.089, 3.001, 21.79], [5.868, 9.77, 15.895], [1.84, 6.493, 23.376], [5.943, 4.748, 23.8], [7.689, 9.285, 13.134], [0.872, 10.128, 19.7], [0.694, 4.744, 23.803], [1.841, 2.996, 23.376], [1.042, 5.002, 14.98], [8.338, 2.995, 21.79], [7.439, 6.479, 17.902], [6.132, 3.361, 17.985], [9.752, 8.243, 22.272], [7.09, 2.996, 23.377], [0.807, 8.241, 20.261], [0.417, 3.061, 19.57], [0.696, 8.244, 23.797], [4.503, 8.248, 22.272], [5.617, 9.997, 21.987], [1.976, 4.466, 19.859], [3.561, 4.505, 18.654], [0.234, 4.485, 17.925], [0.696, 1.246, 23.799], [8.337, 6.499, 21.79], [4.488, 0.935, 19.952], [3.46, 4.83, 16.559], [3.985, 7.087, 16.857], [3.136, 4.749, 23.748], [6.174, 6.601, 19.743], [0.366, 6.492, 21.987], [5.13, 5.895, 18.149], [5.628, 8.239, 11.946], [9.853, 6.872, 18.461], [5.788, 9.858, 19.302], [7.307, 8.378, 19.573], [0.368, 2.996, 21.986], [3.087, 9.995, 21.789], [5.093, 0.936, 16.712], [9.753, 4.744, 22.273], [4.955, 4.597, 20.193], [9.902, 1.149, 20.193], [8.699, 1.032, 18.476], [2.52, 10.315, 18.544], [8.387, 1.249, 23.748], [1.839, 9.994, 23.373], [8.412, 8.292, 17.884], [10.031, 4.883, 20.211], [7.479, 5.054, 19.885], [9.753, 1.246, 22.272], [5.945, 1.246, 23.802], [7.089, 6.497, 23.375], [6.759, 3.171, 19.954], [3.138, 8.246, 23.747], [1.014, 6.356, 19.614], [3.137, 1.248, 23.741], [5.0, 8.775, 17.509], [8.384, 4.747, 23.745], [4.503, 4.747, 22.273], [9.527, 2.739, 14.562], [8.388, 8.246, 23.748], [8.337, 9.997, 21.791], [10.214, 3.242, 16.391], [5.617, 2.996, 21.988], [3.088, 6.496, 21.79], [5.946, 8.249, 23.799], [8.432, 4.613, 16.722], [0.364, 9.995, 21.986], [3.261, 2.576, 18.262], [4.505, 1.246, 22.271], [7.091, 9.996, 23.377], [5.616, 6.498, 21.985], [5.6, 6.392, 15.768], [0.082, 1.888, 17.866], [6.35, 2.232, 16.428], [6.431, 5.13, 16.68], [6.107, 3.696, 15.471], [8.654, 3.096, 19.031], [6.817, 0.876, 14.869], [9.978, 7.396, 15.021], [8.626, 1.238, 14.649], [4.14, 8.11, 12.95], [1.593, 2.644, 15.777], [1.136, 6.788, 14.714], [8.817, 8.676, 14.496], [9.807, 9.736, 18.395], [8.88, 5.153, 18.478], [4.709, 8.779, 14.562], [2.577, 3.952, 15.205], [7.032, 1.133, 19.719], [4.88, 8.214, 20.157], [2.644, 6.527, 18.414], [8.333, 1.867, 16.583], [2.422, 7.48, 15.685], [7.237, 10.114, 17.727], [1.805, 1.535, 20.109]]}, "structure_after_r2SCAN": {"cell_angstrom": [10.5, 10.5, 29.0], "elements": "Si O Si O Si O Si Si O O O Si O Si O O O Si O O O O Si O Si O O O O Si O O O O O O Si Si Si Si Si O O O O O Si O O O O O O O O O Si O O O Si Si O O O Si O Si O O Si Si O O Hf Hf O O Hf O Hf O O O O Hf Hf O Hf O Hf O O Hf O O O O O Hf O Hf O O O O Hf O O O O Hf O O Hf O O Hf Hf O O Hf O Hf Hf O Hf O O O Hf O O O Hf O O O O O O Hf Hf O O O Ti Ti O O O O Ti Ti O Ti Ti O Ti O Ti O O O O O O O", "tags": "010100001111110111111101100110010010111010000111100000100001010011010010121221122121122112221112211121211111221211112211122212121221221222121222111111111111111111111111", "positions_angstrom": [[3.743, 9.258, 7.295], [4.508, 3.929, 11.024], [0.996, 9.025, 6.454], [2.337, 3.159, 9.728], [5.669, 6.847, 7.461], [3.729, 0.395, 7.509], [1.188, 6.043, 6.134], [9.689, 3.949, 5.903], [10.203, 8.972, 12.269], [3.3, 9.512, 12.102], [8.686, 4.066, 12.552], [8.762, 1.249, 9.369], [1.183, 7.794, 10.374], [1.36, 3.935, 10.765], [6.398, 7.084, 8.886], [9.991, 6.328, 11.901], [7.762, 6.753, 13.038], [8.521, 5.615, 12.115], [0.196, 4.643, 9.938], [9.39, 0.061, 10.339], [2.221, 4.996, 11.594], [0.492, 3.018, 11.776], [3.985, 4.706, 6.256], [9.228, 1.232, 12.56], [3.253, 1.088, 19.111], [5.349, 4.508, 5.33], [6.988, 3.467, 7.163], [8.762, 2.537, 10.374], [3.699, 1.402, 10.969], [10.188, 5.199, 8.568], [9.614, 4.097, 7.53], [1.178, 0.573, 12.108], [8.946, 6.193, 8.853], [3.477, 3.138, 6.494], [3.567, 3.834, 13.542], [4.702, 2.614, 8.576], [3.72, 4.774, 12.236], [0.524, 7.586, 11.842], [3.901, 2.76, 10.048], [4.295, 1.884, 7.191], [9.402, 2.779, 11.869], [2.595, 9.152, 6.146], [4.532, 5.652, 7.506], [8.241, 4.316, 5.197], [0.747, 9.041, 8.064], [4.21, 6.255, 12.667], [7.264, 8.109, 12.159], [7.987, 8.014, 10.689], [1.648, 7.382, 12.985], [8.18, 1.117, 6.159], [0.695, 7.567, 5.787], [9.844, 1.242, 8.169], [0.072, 10.287, 5.965], [0.232, 5.026, 5.316], [1.907, 10.332, 9.933], [2.716, 5.594, 5.73], [6.854, 4.629, 6.012], [5.634, 1.477, 6.379], [7.288, 1.22, 8.57], [7.768, 8.425, 15.868], [9.772, 1.103, 6.517], [10.167, 0.047, 11.782], [5.046, 8.304, 6.958], [3.22, 8.6, 8.688], [7.55, 5.51, 10.812], [7.709, 6.712, 9.732], [6.85, 6.189, 6.522], [1.748, 8.876, 9.302], [0.929, 5.877, 7.745], [10.278, 2.436, 5.719], [2.602, 0.246, 11.338], [7.044, 1.832, 7.074], [9.71, 10.2, 14.912], [3.271, 2.849, 21.779], [5.997, 9.69, 15.904], [2.022, 6.341, 23.365], [6.125, 4.596, 23.789], [7.784, 9.275, 13.132], [1.026, 9.978, 19.686], [0.876, 4.592, 23.792], [2.023, 2.843, 23.365], [1.199, 4.992, 14.952], [8.52, 2.843, 21.779], [7.585, 6.346, 17.897], [6.29, 3.271, 17.992], [9.934, 8.091, 22.261], [7.272, 2.844, 23.366], [0.936, 8.092, 20.234], [0.585, 2.909, 19.56], [0.878, 8.092, 23.785], [4.685, 8.095, 22.261], [5.799, 9.845, 21.976], [2.136, 4.315, 19.843], [3.725, 4.36, 18.657], [0.386, 4.359, 17.913], [0.877, 1.094, 23.788], [8.519, 6.346, 21.778], [4.646, 0.785, 19.94], [3.593, 4.726, 16.569], [4.099, 6.975, 16.894], [3.318, 4.597, 23.737], [6.343, 6.47, 19.752], [0.548, 6.34, 21.976], [5.274, 5.78, 18.158], [5.702, 8.269, 11.896], [9.989, 6.726, 18.465], [5.948, 9.721, 19.302], [7.474, 8.246, 19.553], [0.55, 2.844, 21.975], [3.269, 9.843, 21.777], [5.239, 0.837, 16.758], [9.935, 4.592, 22.262], [5.127, 4.446, 20.185], [10.071, 0.997, 20.174], [8.855, 0.889, 18.463], [2.677, 10.168, 18.534], [8.569, 1.097, 23.737], [2.021, 9.842, 23.362], [8.568, 8.158, 17.873], [10.194, 4.736, 20.2], [7.651, 4.92, 19.889], [9.935, 1.094, 22.261], [6.127, 1.094, 23.79], [7.271, 6.344, 23.364], [6.943, 3.034, 19.966], [3.319, 8.094, 23.736], [1.153, 6.201, 19.618], [3.319, 1.095, 23.73], [5.14, 8.664, 17.488], [8.566, 4.595, 23.734], [4.685, 4.595, 22.262], [9.618, 2.699, 14.558], [8.57, 8.094, 23.737], [8.519, 9.845, 21.78], [10.349, 3.118, 16.404], [5.798, 2.844, 21.977], [3.27, 6.344, 21.778], [6.128, 8.097, 23.788], [8.583, 4.483, 16.725], [0.546, 9.843, 21.975], [3.433, 2.436, 18.257], [4.687, 1.094, 22.26], [7.273, 9.844, 23.366], [5.798, 6.346, 21.974], [5.714, 6.294, 15.778], [0.241, 1.747, 17.839], [6.479, 2.144, 16.454], [6.557, 5.034, 16.685], [6.229, 3.597, 15.476], [8.821, 2.954, 19.022], [6.913, 0.805, 14.87], [10.118, 7.391, 15.049], [8.708, 1.191, 14.648], [4.229, 8.126, 12.922], [1.723, 2.589, 15.734], [1.274, 6.775, 14.709], [8.918, 8.633, 14.495], [9.957, 9.594, 18.376], [9.026, 5.016, 18.474], [4.853, 8.76, 14.502], [2.699, 3.914, 15.187], [7.198, 1.002, 19.714], [5.051, 8.068, 20.143], [2.782, 6.391, 18.419], [8.462, 1.755, 16.584], [2.594, 7.44, 15.66], [7.386, 9.985, 17.718], [1.973, 1.392, 20.097]]}, "run_times": ["melt and quench of 2 cells with the learned potential PET-MAD, 64 runs (168 atoms): 2,288 to 5,323 s each on 4 vCPUs (AMD EPYC, Intel Xeon).", "r²SCAN relaxation, 128 runs (168 atoms): 71 to 881 s each on 16 vCPUs (AMD EPYC, Intel Xeon).", "HSE06 single point, 4 runs (168 atoms): 429 to 846 s each on 16 vCPUs (AMD EPYC, Intel Xeon)."]}